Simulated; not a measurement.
{"formula": "KNaReCl6", "space_group": "P-31c", "property": "refractive index and optical absorption", "method": {"name": "r²SCAN+rVV10 by independent particles, moved to HSE06's gap, without excitons, local fields, phonons or spin–orbit coupling", "program": "dft", "known_error": "We have no test on magnets, and in our tests on 54 other crystals with direct gaps over 1.2 eV, it missed the refractive index measured below the gap by 3% on average."}, "notes": ["In a magnet one shift for all transitions is crude, and those within an ion's own shell, which colour many such crystals, are missing. If p, d or f levels of Re form a band edge, spin–orbit coupling mixes them, which can brighten a weak or forbidden transition, though not one that parity forbids.", "Spin–orbit coupling, which is left out, may change the gap and this spectrum.", "The onsets share the error of HSE06's gap. In our one test on a magnet of a 4d or 5d metal HSE06's gap was about 2 eV wider than the measured one, and in 44 magnetic insulators of 3d metals it missed by 0.7 eV on average.", "The remaining notes are on the crystal's structure and ground state.", "Without a U, the gap in r²SCAN+rVV10 of a compound with moments on an open d shell can be several times too narrow.", "With spin–orbit coupling a gap in r²SCAN+rVV10 is usually too narrow, so it needn't be nearer the real one than the gap without.", "The magnetic orders were compared without spin–orbit coupling, which is strong on Re, and can change which is lowest.", "r²SCAN+rVV10 can choose the wrong magnetic order, or give one to a crystal that really has none."], "caution": "Some of these results are doubtful; see the notes after them.", "values": {"refractive_index_at_long_wavelengths": 1.76, "electronic_permittivity": 3.1, "refractive_index_at_589_nm": 1.8, "refractive_index_at_589_nm_by_polarisation": {"across c": 1.81, "along c": 1.8}, "birefringence_at_long_wavelengths": 0.005, "birefringence_at_589_nm": 0.007, "abbe_number": 22, "onset_of_direct_absorption_at_1_per_μm_eV": 3.26, "onset_above_band_gap_eV": 0.12, "onset_of_direct_absorption_at_10_per_μm_eV": 4.89, "direct_absorption_at_589_nm_per_μm": 0, "efficiency_of_an_ideal_solar_cell_0.5_μm_thick_by_direct_absorption_percent": 1.5}, "structure": {"cell": {"a": 6.79, "c": 12.566}, "sites": [["K", "2b", 0, 0, 0], ["Na", "2c", "1/3", "2/3", 0.25], ["Re", "2d", "2/3", "1/3", 0.25], ["Cl", "12i", 0.0438, 0.3897, 0.6405]], "relaxed_in": "r²SCAN+rVV10", "starting_structure": "a calculated one from the Alexandria database"}, "ground_state": {"method": "r²SCAN+rVV10", "program": "dft", "energy_above_hull_meV_per_atom": 45, "magnetic_order": "antiferromagnetic"}, "notes_on_the_results": {"notes": ["Every transition is moved up by 1.10 eV, which makes the least direct gap 3.17 eV, as in HSE06. The band gap in HSE06 is 3.14 eV, and without phonons nothing is absorbed between the two.", "The transition across r²SCAN+rVV10's least direct gap is forbidden or nearly so: its Kane energy 2|p|²/m is under 0.01 eV. The first transition at that point whose mean Kane energy is 1 eV or more lies 1.96 eV higher.", "The polarisations' onsets lie close together: their spread, from where one reaches 1 per μm to where all do, is 0.05 eV.", "Up to 10 eV, the mean ε₂, smoothed by 0.1 eV, has 5 peaks, of which the lowest in energy and the most prominent are 0.44 at 3.4 eV, 4.9 at 5.2 eV, 4.7 at 8.1 eV and 4.8 at 8.6 eV.", "Sunlight (AM1.5G) offers 1.2 mA/cm² above the band gap of 3.14 eV, of which a film 500 nm thick on a mirror, with no reflection at its front, absorbs 0.6. With only the radiative loss of a perfect absorber with that gap, a film's efficiency would be 1.5%.", "The order of its spins splits polarisations that the given structure makes alike, so the spread of the onsets is unsure, and the birefringence may owe something to that order.", "The remaining notes are on the crystal's structure and ground state.", "The ground state's band edges weren't searched for again with spin–orbit coupling, so its gap with that may be too wide."]}, "run_times": {"this_property": ["HSE06 single point with band energies (36 atoms, 6 k-points, bands at 6 k-points, spin-polarised): 2.2 min on 32 vCPUs (Intel Xeon).", "r²SCAN+rVV10 single point with independent-particle optics (36 atoms, 54 k-points, 348 bands, k·p interpolation between the k-points, spin-polarised): 5.0 min on 16 vCPUs (Intel Xeon).", "r²SCAN+rVV10 single point with independent-particle optics (36 atoms, 54 k-points, 1 k-point for the optics, 85 empty bands, spin-polarised): 1.7 min on 16 vCPUs (Intel Xeon).", "Together these used 3.0 vCPU-hours."]}}